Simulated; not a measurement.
{"formula": "Li6Ho(BO3)3", "space_group": "P2_1/c", "property": "point defect", "of": {"defect": "F on O's site", "site": ["O", "4e", 0.4104, 0.5525, 0.3238]}, "method": {"name": "HSE06 supercell at one k-point, with the atoms held where r²SCAN left them after a search in PBEsol, and corrected for its size", "program": "VASP 6.6.1, with our DFT code for the band gap and the permittivities, and pydefect 0.10.1 for the correction"}, "notes": ["Only the nearest neighbours are listed, so longer bonds may be left out.", "The remaining notes are on the crystal's structure and ground state.", "Ho is calculated as trivalent, with its 4f electrons held in the core, so their moment and levels are left out. Its PAW file is pslibrary's, regenerated with an added f projector that was set by agreement with VASP.", "The gap in r²SCAN is usually too narrow, but the 4f levels that are left out, above all Pr's and Tb's, can really lie inside a wide gap, and make the real one narrower still."], "caution": "Some of these results are doubtful; see the notes after them.", "structure": {"cell": {"a": 7.144, "b": 16.285, "c": 6.611, "beta": 105.28}, "sites": [["Li", "4e", 0.0459, 0.03, 0.1705], ["Li", "4e", 0.0609, 0.7049, 0.0457], ["Li", "4e", 0.1936, 0.5347, 0.0557], ["Li", "4e", 0.2154, 0.2058, 0.8657], ["Li", "4e", 0.3643, 0.0531, 0.9166], ["Li", "4e", 0.4291, 0.0037, 0.3236], ["Ho", "4e", 0.4194, 0.6903, 0.8475], ["B", "4e", 0.0599, 0.6155, 0.6892], ["B", "4e", 0.2147, 0.1213, 0.5001], ["B", "4e", 0.4145, 0.6354, 0.3381], ["O", "4e", 0.0363, 0.0884, 0.4141], ["O", "4e", 0.0782, 0.6987, 0.7292], ["O", "4e", 0.1076, 0.0788, 0.9241], ["O", "4e", 0.2237, 0.5685, 0.7711], ["O", "4e", 0.2409, 0.2032, 0.5581], ["O", "4e", 0.3526, 0.6854, 0.1648], ["O", "4e", 0.3818, 0.0744, 0.5401], ["O", "4e", 0.4104, 0.5525, 0.3238], ["O", "4e", 0.491, 0.674, 0.5289]], "relaxed_in": "r²SCAN", "starting_structure": "a measured one from the Crystallography Open Database"}, "values": {"host_band_gap_eV": 6.59, "stable_charges": [1, -1], "transition_levels": [{"charges": "+1/-1", "above_valence_band_eV": 4.98, "below_conduction_band_eV": 1.61}]}, "ground_state": {"method": "r²SCAN", "program": "our DFT code", "energy_above_hull_meV_per_atom": 2, "magnetic_order_without_4f_moments": "none"}, "notes_on_the_results": {"notes": ["Charges from +1 to −1 were calculated, in a supercell of 228 atoms whose images lie 10.9 Å apart. There, at one mean-value k-point, away from Γ, VASP relaxed 13 defect structures with PBEsol, and then, with r²SCAN, the best at each charge that the defect held. A relaxation stops, often at its first step in the second functional, once it is predicted to gain under 4 meV more in the first or 8 meV in the second, and that gain is counted. One that runs out of steps may have up to 50 meV left. The size correction (after Kumagai and Oba) uses a static permittivity of 6.9 to 9.0 by axis. Of three sites it is on the one that is lowest at a charge of +1, by 0.02 and 0.15 eV in PBEsol. Its other charges were started only there, and on another site its levels may differ. Of the nine sites that O has, only three were calculated.", "VASP then ran HSE06 on three of the defect's structures and on the perfect cell, with the atoms held. Those are the states that were stable in r²SCAN or might become so, and the hybrid hasn't tested any other charge. The valence-band top is the perfect cell's highest level, moved by r²SCAN's step from its k-point to the true top, and the gap of 6.6 eV is HSE06's by our DFT code. The 4f electrons of Ho are held in the core, so any band edge, level or trapping that they would bring is left out.", "As the Fermi level rises through the gap, the defect's charge goes from +1 to −1. (+1/−1) lies 4.98 eV above the valence-band top and 1.61 eV below the conduction-band bottom. It takes more than one electron at once (negative U), and there the charge 0 lies 0.22 eV higher.", "Counting from the valence-band top, the study from r²SCAN's energies, in the same gap, has (+1/−1) at 4.90 eV.", "At a charge of +1, it has 1 B at 1.44 Å and 3 Li at 1.97 to 2.12 Å, where O had 1 B at 1.35 Å and 4 Li at 1.87 to 2.04 Å (of which 1 Li is now 2.51 Å away). At a charge of −1, it has 3 Li at 1.78 to 1.88 Å, where O had 1 B at 1.35 Å and 4 Li at 1.87 to 2.04 Å (of which 2 Li are now 2.83 to 3.12 Å away and 1 B is now 2.34 Å away), and lies 1.4 Å off the site.", "HSE06 often makes so wide a gap too narrow, by a few tenths of an eV or, in the widest, by over 2 eV, so levels may lie further from one edge or both than is given, and one just inside the true gap may be missed."], "on_the_method": {"known_error": "Twenty donors' levels were 0.13 eV from measured ones on average, but the eight deeper than 0.1 eV were 0.3 off and the worst 1.2."}}, "run_times": {"this_property": ["Our DFT code, r²SCAN single point (76 atoms, 16 k-points): 13 s on 16 vCPUs (AMD EPYC).", "Our DFT code, HSE06 single point (76 atoms, 10 k-points): 3.0 min on 32 vCPUs (AMD EPYC).", "Our DFT code, r²SCAN single point with band energies (76 atoms, 24 k-points, bands at 4 k-points): 19 s on 16 vCPUs (AMD EPYC).", "Our DFT code, r²SCAN DFPT Γ-point phonons, permittivity and Born charges with their ground state (76 atoms, 16 k-points): 1.8 h on 16 vCPUs (AMD EPYC).", "pydefect, finite-size charge corrections, 14 runs: 3 to 6 s each on 4 vCPUs, summing to 50 s.", "Its runs, timed or not, include those on the perfect crystal, and the semilocal search for the defect's structures."]}}